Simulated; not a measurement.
{"formula": "CsAs4O6Br", "space_group": "P6/mmm", "property": "refractive index and optical absorption", "method": {"name": "r²SCAN+rVV10 by independent particles, moved to HSE06's gap, without excitons, local fields, phonons or spin–orbit coupling", "program": "dft", "known_error": "In our tests on 54 crystals with direct gaps over 1.2 eV, it missed the refractive index measured below the gap by 3% on average, while Abbe numbers were about a quarter too high, and absorption near the edge was often only half the measured."}, "notes": ["Local fields would lower the index and the absorption most for light polarised perpendicular to its layers. In our tests on four layered semiconductors, that index less the one within the layers was 0.2 to 0.6 too high, so a large birefringence may be half the real one, and a small one many times too small or of the wrong sign.", "The remaining notes are on the crystal's structure and ground state.", "The gap in r²SCAN+rVV10 is typically 20 to 30% too narrow, by our tests."], "values": {"refractive_index_at_long_wavelengths": 1.94, "electronic_permittivity": 3.76, "refractive_index_at_589_nm": 1.99, "refractive_index_at_589_nm_by_polarisation": {"across c": 2.04, "along c": 1.88}, "birefringence_at_long_wavelengths": 0.138, "birefringence_at_589_nm": 0.157, "abbe_number": 25, "onset_of_direct_absorption_at_1_per_μm_eV": 4.6, "onset_above_band_gap_eV": 0.31, "onset_of_direct_absorption_at_10_per_μm_eV": 4.66, "direct_absorption_at_589_nm_per_μm": 0, "efficiency_of_an_ideal_solar_cell_0.5_μm_thick_by_direct_absorption_percent": 0.0}, "structure": {"cell": {"a": 5.274, "c": 9.454}, "sites": [["Cs", "1a", 0, 0, 0], ["As", "4h", "1/3", "2/3", 0.3052], ["O", "6i", 0.5, 0, 0.2023], ["Br", "1b", 0, 0, 0.5]], "relaxed_in": "r²SCAN+rVV10", "starting_structure": "a calculated one, made by putting other elements into a structure from the Materials Project or the Crystallography Open Database and relaxing it with the learned potential PET-OMat"}, "ground_state": {"method": "r²SCAN+rVV10", "program": "dft", "energy_above_hull_meV_per_atom": 0, "magnetic_order": "none"}, "notes_on_the_results": {"notes": ["Every transition is moved up by 0.72 eV, which makes the least direct gap 4.60 eV, as in HSE06. The band gap in HSE06 is 4.29 eV, and without phonons nothing is absorbed between the two.", "The transition across r²SCAN+rVV10's least direct gap, at Γ, is allowed: its Kane energy 2|p|²/m is 1.24 eV, as a mean over polarisations (0.00 across c and 3.7 along c).", "The polarisations' onsets lie close together: their spread, from where one reaches 1 per μm to where all do, is 0.02 eV.", "Up to 12 eV, the mean ε₂, smoothed by 0.1 eV, has 5 peaks, of which the lowest in energy and the most prominent are 3.0 at 4.9 eV, 5.8 at 6.1 eV, 5.5 at 7.1 eV and 3.0 at 10.6 eV.", "The onsets share the error of HSE06's gap. In our tests on crystals other than halides to which it gave 4 to 6 eV, HSE06 missed 14 measured band gaps by 0.4 eV on average, nearly always too narrow, and 28 edges of absorption by as much, either way."]}, "run_times": {"this_property": ["HSE06 single point with band energies (12 atoms, 32 k-points, bands at 3 k-points): 10 s on 16 vCPUs (AMD EPYC).", "r²SCAN+rVV10 single point with independent-particle optics (12 atoms, 81 k-points, 101 bands, k·p interpolation between the k-points): 30 s on 4 vCPUs (AMD EPYC).", "r²SCAN+rVV10 single point with independent-particle optics (12 atoms, 81 k-points, 1 k-point for the optics, 25 empty bands): 14 s on 4 vCPUs (AMD EPYC).", "Together these used 5.6 vCPU-minutes."]}}